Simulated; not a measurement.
{"formula": "Zn2TeSe", "space_group": "I-42d", "property": "vacancy", "of": {"defect": "Te vacancy", "charge": 0}, "method": {"name": "r²SCAN+rVV10 supercell, relaxed in a fixed cell", "program": "dft", "known_error": "In 25 pure metals the vacancy's energy was 0.3 eV from the measured one on average and up to 1.1 eV off, and five vacancies other than O's in compounds with a gap were 0.2 to 1.1 eV too low; no alloy or metallic compound was checked, and of magnetic compounds only two oxides, whose O vacancies were 0.3 and 0.9 eV too high."}, "notes": ["It is in a supercell of 64 atoms that repeats every 11.7 Å.", "In the compound the chemical potential of Te is at most its element's, and wherever it is lower, the vacancy costs less by as much.", "Only the neutral defect was calculated, though in a crystal with a gap a charged one may cost less.", "The values leave out spin–orbit coupling.", "The remaining notes are on the crystal's structure and ground state.", "The gap in r²SCAN+rVV10 is typically 20 to 30% too narrow, by our tests.", "With spin–orbit coupling a gap in r²SCAN+rVV10 is usually too narrow, so it needn't be nearer the real one than the gap without."], "values": {"formation_energy_with_its_atom_put_in_its_element_eV": 3.46, "the_same_with_no_atom_moved_eV": 4.44, "element_as": "trigonal Te (space group P3_121)", "change_of_net_moment_muB": 0.0}, "structure": {"cell": {"a": 5.861, "c": 11.712}, "sites": [["Zn", "8d", 0.274, 0.25, 0.125], ["Te", "4a", 0, 0, 0], ["Se", "4b", 0, 0, 0.5]], "relaxed_in": "r²SCAN+rVV10", "starting_structure": "a calculated one from the Alexandria database"}, "ground_state": {"method": "r²SCAN+rVV10", "program": "dft", "energy_above_hull_meV_per_atom": 14, "magnetic_order": "none"}, "notes_on_the_results": {"notes": ["Relaxing moves the nearest atoms: 4 Zn by between 0.82 Å inwards and 0.45 Å outwards. The only distance that shortens by 0.4 Å or more, to under 3.6 Å, is Zn–Zn, from 4.25 to 2.47 Å.", "The crystal's gap in r²SCAN+rVV10 is 1.77 eV, and the vacancy leaves no level deep in it, and no free electrons or holes. Its filled levels lie in the valence band or near it, so any electrons that it frees lie that low, which doesn't rule out a deep donor.", "A learned potential (PET-OMat) gave DFT its first guess. It also pushed the atoms around this vacancy to look for other minima, and the lowest that it reached in that way led DFT to the form that counts. Such a search can miss a still lower one. Also relaxed: the same site from its first guess, 0.45 eV higher (its largest move is Zn's 0.46 Å).", "The remaining notes are on the crystal's structure and ground state.", "An estimate puts this formula's other structure higher. It rests on a stored DFT result in the DFT code's r²SCAN, shifted by a fit to the scale of the DFT code's r²SCAN+rVV10. Only the shift depends on a structure that a learned potential relaxed."]}, "run_times": {"this_property": ["The learned potential PET-OMat, relaxations of a supercell with a vacancy (63 atoms, 1 defect position): 41 s on 16 vCPUs (AMD EPYC).", "r²SCAN+rVV10 relaxation in a fixed cell, 4 runs (9 k-points): from 57 s (63 atoms, 5 steps) to 2.2 min (63 atoms, 6 steps) on 16 vCPUs (AMD EPYC), summing to 6.4 min.", "r²SCAN+rVV10 single point, 8 runs (63 atoms): from 28 s (9 k-points) to 87 s (9 k-points, spin-polarised) on 16 vCPUs (AMD EPYC), summing to 7.9 min.", "r²SCAN+rVV10 single point, 2 runs (8 atoms): 11 s (72 k-points) and 14 s (128 k-points) on 4 vCPUs (AMD EPYC).", "Together these used 4.0 vCPU-hours.", "Its runs, timed or not, include those on the perfect crystal, but not any shared ones behind its element's energy."]}}